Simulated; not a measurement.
{"reaction": "BCl(NMe2)2 → BCl(NMe2) + NMe2", "what": "Loss of NMe2 from chlorobis(dimethylamino)borane as a radical, in the gas", "ligands": {"NMe2": "dimethylamido"}, "about": "Each species is calculated as one uncharged molecule in vacuum, in its lowest form found, whatever its form in a real solid, liquid or vapour. Molecules are chosen to fill series, and some have never been made.", "series": ["Loss of NMe2 from MCl(NMe2)2 as a radical, in the gas", "Loss of X from BClX2 as a radical, in the gas", "Loss of NMe2 from B(NMe2)2Z as a radical, in the gas", "Loss of NMe2 from B(NMe2)ₙCl₃₋ₙ as a radical, in the gas"], "method": {"program": "The DFT code, in Gaussian basis sets, with all electrons and scalar relativity (X2C).", "structures": "Shapes, conformers and spins were searched with the learned potential OrbMol-v2. The lowest few of each spin were then relaxed in PBE0-D3(BJ), which also gave the harmonic vibrations. That used x2c-TZVPPall on C and H, and the energies' basis on other atoms.", "energies": "Single points on those structures, each with a search for lower electronic states, in x2c-TZVPPall (quadruple zeta from K on) with added diffuse functions, and with no counterpoise correction. Open shells are unrestricted, and so is a singlet where that lowers it. Each species has the spin that is lowest in ωB97M-V, which is the main method. ωB97M(2) is a double hybrid.", "CCSD(T)": "On restricted Hartree–Fock orbitals, in x2c-TZVPPall, plus MP2's change on going to x2c-QZVPPall with added diffuse functions. Hf to Hg instead have cc-pwCVTZ-PP and cc-pwCVQZ-PP, with core potentials. The valence is correlated, with any shells just under it, and the rest is frozen. It isn't extrapolated to a complete basis.", "thermal_terms": "An ideal gas at 1 bar, of rigid rotors with PBE0-D3(BJ)'s unscaled harmonic vibrations. The entropy of modes under about 100 cm⁻¹ is damped by Grimme's formula. Only one conformer counts, so entropies and free energies of floppy molecules are rough. All the methods share these terms, and the spin–orbit shift.", "charges_and_bond_orders": "Intrinsic charges and spin populations come from the DFT code's own form of intrinsic atomic orbitals, and bond orders are Wiberg–Mayer indices in similar orbitals.", "spin_orbit_coupling": "Only degenerate radicals' first-order lowering is counted, from their PBE0 orbitals, or for a free atom from the DFT code's built-in PBE atom."}, "check_against_measurements": "This reaction counts as unchecked, as the check had too few cases like it. On 36 measured main-group bond enthalpies (nearly all to H, halogens or alkyls, and none of them to Ga or In), ωB97M-V is off by a mean of 10 kJ/mol (3.1%), and passes the marks that were set beforehand.", "check_of_the_search": "Of 139 random reactions that were searched again, with 2.5 times the effort and other random starts, 0 of 263 species and 2 of 32 saddles came out over 4 kJ/mol lower. The largest fall in a barrier was 41 kJ/mol (13%). The reaction enthalpies moved by a mean of 0.1 kJ/mol (0.04%). That leaves out 1 whose repeat hadn't ended.", "products_less_reactants": {"enthalpy_at_298_K_kJ_per_mol": {"ωB97M-V": 472.3, "PBE0-D3(BJ)": 445.9, "r²SCAN-D4": 425.0, "ωB97M(2)": 471.1, "CCSD(T)": 465.0}, "agreement": "The 5 values agree on its sign. They span 47 kJ/mol, or 10% of ωB97M-V's.", "its_parts_kJ_per_mol": {"ωB97M-V electronic energy": 489.4, "spin–orbit shift": 0.0, "PBE0-D3(BJ) zero-point energy": -20.8, "heating to 298 K": 3.7}, "PBE0-D3(BJ)_entropy_at_298_K_J_per_mol_K": 201, "ωB97M-V_Gibbs_energy_at_1_bar_kJ_per_mol": {"298 K": 412, "500 K": 371, "700 K": 331}, "D3(BJ)_dispersion's_part_of_PBE0's_value_kJ_per_mol": 14.0}, "the_broken_bond_in_PBE0-D3(BJ)": {"ligand": "NMe2", "distances_Å": {"B–N": 1.413}, "bond_order": 1.2, "relaxed_force_constant_N_per_m": 583, "ligand's_intrinsic_charge_e": -0.06, "ligand's_Bader_charge_e": -0.72, "electronic_energy_to_part_the_unrelaxed_fragments_kJ_per_mol": 486, "their_relaxation_afterwards_kJ_per_mol": {"the rest": -22, "the ligand": -2}}, "ceilings_on_the_rate": {"method": "A rough ceiling, as no path was searched: the equilibrium constant, times the rate at which the two products would rejoin if every collision of hard spheres 5 Å across did so, and at most kT/h. A barrier to rejoining, a change of spin or the need to line up makes the real rate lower, perhaps by powers of ten. It's the forward rate alone, in the high-pressure limit, so a small molecule at a reactor's pressure can be far slower, and a surface far faster. The rates aren't checked against measurements, and an error of 10 kJ/mol changes one 8-fold at 300 °C. The methods share their entropies, whose error can be tenfold too, and isn't in the spread.", "200 °C": {"log10_of_the_rate_per_s": {"ωB97M-V": -31.8, "PBE0-D3(BJ)": -28.8, "r²SCAN-D4": -26.5, "ωB97M(2)": -31.6, "CCSD(T)": -30.9}, "spread_across_methods_in_powers_of_ten": 5.2, "in_ωB97M-V": {"set_by": "the products' parting", "ΔH_kJ_per_mol": 472, "log10_of_the_prefactor_of_exp(−ΔH/RT)_per_s": 20.3}}, "300 °C": {"log10_of_the_rate_per_s": {"ωB97M-V": -22.7, "PBE0-D3(BJ)": -20.3, "r²SCAN-D4": -18.4, "ωB97M(2)": -22.6, "CCSD(T)": -22.0}, "spread_across_methods_in_powers_of_ten": 4.3, "in_ωB97M-V": {"set_by": "the products' parting", "ΔH_kJ_per_mol": 471, "log10_of_the_prefactor_of_exp(−ΔH/RT)_per_s": 20.2}}, "400 °C": {"log10_of_the_rate_per_s": {"ωB97M-V": -16.3, "PBE0-D3(BJ)": -14.3, "r²SCAN-D4": -12.7, "ωB97M(2)": -16.2, "CCSD(T)": -15.8}, "spread_across_methods_in_powers_of_ten": 3.7, "in_ωB97M-V": {"set_by": "the products' parting", "ΔH_kJ_per_mol": 470, "log10_of_the_prefactor_of_exp(−ΔH/RT)_per_s": 20.2}}}, "species": [{"species": "BCl(NMe2)2", "name": "chlorobis(dimethylamino)borane", "formula": "C4H12BClN2", "spin": "singlet", "starts_relaxed": {"by the learned potential": 32, "by DFT, until clearly higher": 1}, "in_PBE0-D3(BJ)": {"bonds_to_the_centre": [{"ligand": "Cl", "count": 1, "distances_Å": {"B–Cl": 1.804}, "bond_order": 1.03, "relaxed_force_constant_N_per_m": 273, "ligand's_intrinsic_charge_e": -0.18}, {"ligand": "NMe2", "count": 2, "distances_Å": {"B–N": 1.413}, "bond_order": 1.2, "relaxed_force_constant_N_per_m": 583, "ligand's_intrinsic_charge_e": -0.06}], "angles_degrees": {"Cl–B–N": [118], "N–B–N": [125]}, "centre's_charge_e": {"intrinsic": 0.3, "Bader": 2.18}, "dipole_moment_D": 2.51, "highest_filled_level_eV": -6.26, "orbital_gap_eV": 5.99, "zero_point_energy_kJ_per_mol": 452.8, "entropy_at_298_K_J_per_mol_K": 412, "strongest_harmonic_infrared_bands_[cm⁻¹,km/mol]": [[1268, 111], [1447, 95], [1582, 356], [3005, 304], [3045, 150]], "atoms_Å": "B 0.000 0.000 0.000; Cl -1.310 1.125 0.524; C -0.608 -1.631 1.828; N 0.295 -1.100 0.836; C 1.593 -1.728 0.880; H -0.217 -1.477 2.841; H -1.580 -1.149 1.760; H -0.745 -2.709 1.685; H 2.312 -1.175 0.280; H 1.567 -2.767 0.527; H 1.961 -1.743 1.912; C 1.285 -0.738 -2.025; N 0.660 0.281 -1.218; C 0.669 1.574 -1.856; H 1.079 -1.730 -1.628; H 2.372 -0.607 -2.095; H 0.886 -0.697 -3.045; H 0.205 2.321 -1.217; H 1.697 1.890 -2.067; H 0.127 1.548 -2.809"}}, {"species": "BCl(NMe2)", "name": "chloro(dimethylamido)boron", "formula": "C2H6BClN", "spin": "doublet", "⟨S²⟩_in_ωB97M-V": 0.753, "starts_relaxed": {"by the learned potential": 24, "by DFT, until clearly higher": 1}, "in_PBE0-D3(BJ)": {"bonds_to_the_centre": [{"ligand": "Cl", "count": 1, "distances_Å": {"B–Cl": 1.751}, "bond_order": 1.22, "relaxed_force_constant_N_per_m": 327, "ligand's_intrinsic_charge_e": -0.09}, {"ligand": "NMe2", "count": 1, "distances_Å": {"B–N": 1.376}, "bond_order": 1.39, "relaxed_force_constant_N_per_m": 691, "ligand's_intrinsic_charge_e": 0.01}], "angles_degrees": {"Cl–B–N": [126]}, "centre's_charge_e": {"intrinsic": 0.08, "Bader": 1.47}, "centre's_intrinsic_spin_population": 0.93, "dipole_moment_D": 2.91, "highest_filled_level_eV": -5.7, "orbital_gap_eV": 4.46, "zero_point_energy_kJ_per_mol": 229.3, "entropy_at_298_K_J_per_mol_K": 334, "strongest_harmonic_infrared_bands_[cm⁻¹,km/mol]": [[1159, 114], [1448, 55], [1569, 153], [3028, 105], [3080, 51]], "atoms_Å": "B 0.000 0.000 0.000; Cl 0.612 1.640 0.021; C -1.762 0.274 1.765; N -1.019 -0.492 0.784; C -1.443 -1.873 0.678; H -1.656 -0.176 2.757; H -2.826 0.289 1.511; H -1.393 1.296 1.800; H -2.497 -1.931 0.389; H -0.843 -2.384 -0.072; H -1.325 -2.386 1.638"}}, {"species": "NMe2", "name": "dimethylaminyl radical", "formula": "C2H6N", "smiles": "C[N]C", "spin": "doublet", "⟨S²⟩_in_ωB97M-V": 0.754}], "run_times": ["search over shapes, conformers and spins, with the learned potential OrbMol-v2, 3 runs (9 to 20 atoms): 11 to 95 s each on 4 vCPUs (AMD EPYC).", "PBE0-D3(BJ) relaxations and vibrations, in the DFT code (20 atoms): 137 s on 8 vCPUs (AMD EPYC).", "single points in four functionals, with PBE0's charges and bond orders, in the DFT code (20 atoms): 91 s on 8 vCPUs (AMD EPYC).", "PBE0-D3(BJ) relaxations and vibrations, in the DFT code, 2 runs (9 to 11 atoms): 16 to 105 s each on 4 vCPUs (AMD EPYC).", "single points in four functionals, with PBE0's charges and bond orders, in the DFT code, 2 runs (9 to 11 atoms): 31 to 60 s each on 4 vCPUs (AMD EPYC).", "CCSD(T) in a triple-zeta basis, and MP2 in a quadruple-zeta one, in the DFT code (20 atoms): 356 s on 16 vCPUs (AMD EPYC).", "CCSD(T) in a triple-zeta basis, and MP2 in a quadruple-zeta one, in the DFT code, 2 runs (9 to 11 atoms): 28 to 131 s each on 8 vCPUs (AMD EPYC).", "PBE0-D3(BJ) single points of the two unrelaxed fragments, in the DFT code (11 atoms): 9 s on 4 vCPUs (AMD EPYC)."]}